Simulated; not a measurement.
{"capacitor": "A film of tetragonal (P4mm) PbTiO₃ (001), 17 cation planes thick, ending in TiO₂, at the polar bulk's lattice, between Pt(001) electrodes, with Hf in place of all the outermost cations at the top face", "model": "It's a periodic stack at 0 K, which starts as one domain with abrupt, coherent interfaces, though the search may move their outermost anions. One slab of the electrode joins the film's top to the next image's bottom, which shorts the capacitor. The cell's area is 15.0 Å², each plane has 1 of the film's cations, and the electrodes are strained onto it. All but three planes at each face of the film move sideways as one, so in its middle the octahedra can't tilt, nor the film polarise in its plane. Each electrode is centred on the fourfold axis of a simple perovskite's cell, and the stack is held to whatever symmetry it has.", "method": "Plane-wave PAW DFT in VASP 6.6.1 at 520 eV, with 6 irreducible k-points, Gaussian smearing of 0.15 eV and no spin. For each face the learned potential PET-MAD proposed structures, from the registries that keep a simple perovskite's fourfold axis, at one orientation of the electrode. The whole stack's atoms and its third cell vector were then relaxed in r²SCAN+rVV10, with PET-MAD proposing the steps. Every other method is a single point on that structure. A barrier is the distance from the Fermi level to the film's band edge, extrapolated to its outermost cations along the straight line of the electrostatic potential at its middle's atoms, whose slope is the field. In a polar (001) fluorite that line is fitted with a tail from each face, which falls to 31% a plane, so its field is the one that the middle would have without the faces' distortions. r²SCAN+rVV10's edges are those of a crystal that repeats the film's middle, on a Γ-centred mesh and without spin–orbit coupling. Each other method's edges are those, moved by its difference from r²SCAN+rVV10 in the bulk. r²SCAN+rVV10, PBEsol, LDA and RPBE, whose gaps are too small, are each self-consistent in the whole stack, as is TASK, whose gap is wider. The values with HSE06's edges keep r²SCAN+rVV10's potential and Fermi level in the stack. HSE06's shift of the bulk's edges is calculated with the PAW file Pb_d, and everything else with Pb_d_GW. The polarisation is the Berry phase of the crystal that repeats the middle, and the displacement field adds the electrons' response to the film's field, by PBEsol's optical permittivity. A layer's offset is null where it lacks a fifth or more of the bulk's anions. A contact is a pair within 1.2 times the sum of its covalent radii, and isn't a bond where anions lie between two metals.", "known_errors": "These ideal interfaces miss our marks against measured ones, which are rough, oxidised and full of defects. Our 52 barriers with HSE06's edges are a mean of 0.6 eV (28%) off, counting three that we couldn't calculate as wholly wrong, and their changes between electrodes 0.47 eV (94%), with 71% of signs right. In GaN the Fermi level always came out too near the valence band, by up to 1.2 eV. In our own tests, HSE06 in the whole stack differed from its edges alone by a mean of 0.15 eV, and by up to 0.7 (25%). An electrode twice as thick moved two stacks' barriers by up to 0.07 eV (3%), and Quantum ESPRESSO matched VASP's PBEsol barriers to a mean of 0.01 eV (under 1%). The barriers' changes on switching also miss our mark. Eight are a mean of 0.7 eV (130%) from measured ones, which is worse than guessing no change. SrRuO₃'s screening length on BaTiO₃ is 2.1 and 3.4 times two measured ones. An electrode twice as thick moved two stacks' changes by 0.05 eV (14 and 10%). The four built-in voltages that we checked against measurements were a mean of 1.3 V (about 190%) off, and two had the wrong sign. These energies have no measured values to be checked against. Faces of nearly the same energy can have very different barriers, and the search can miss a lower one. Between HfO₂, Hf₀.₅Zr₀.₅O₂ and ZrO₂ on one electrode, beyond the usual shift between those films, 30% of the barriers differed by over 0.25 eV (14% of their mean), and the worst by 2.5 eV, which can reverse the change on switching. So such a difference may come from the face that was found, and not from the film or electrode.", "numerical_checks": {"polarised_upwards": "The relaxation took 11 DFT points, and left a largest force of 0.030 eV/Å. A single point with spin ended with no moment over 0.05 µB. A finer k-mesh moves PBEsol's barriers by up to 0.040 eV (2.3% of its gap), and the voltage across the film from 0.557 to 0.510 V (by 8%).", "polarised_downwards": "The relaxation took 4 DFT points, and left a largest force of 0.022 eV/Å. A single point with spin ended with no moment over 0.05 µB. A finer k-mesh moves PBEsol's barriers by up to 0.012 eV (0.7% of its gap), and the voltage across the film from 0.087 to 0.100 V (by 15%)."}, "doubts": ["Some of these results are doubtful; see the notes after them."], "the_film's_bulk": {"lattice": "stress-free", "atoms_in_its_cell": 5, "that_cell's_r²SCAN+rVV10_edges_A": [3.879, 3.879, 4.179], "angles_deg": [90.0, 90.0, 90.0], "gaps_eV": {"r²SCAN+rVV10": 2.04, "PBEsol": 1.7, "LDA": 1.64, "RPBE": 1.78, "TASK": 2.55, "HSE06": 2.94}, "the_polar_phase's_r²SCAN+rVV10_polarisation_across_the_film_uC_per_cm2": 91.8, "its_PBEsol_optical_permittivity": 6.77}, "the_electrodes": {"crystal": "fcc Pt", "face": "Pt(001)", "r²SCAN+rVV10_bulk_a_b_c_A": [3.935, 3.935, 3.935], "principal_strains_to_fit_the_film_percent": [-1.4, -1.4], "atomic_planes": 5, "atoms_in_its_first_plane": {"Pt": 2}}, "on_switching": {"about": "Each electrode keeps one registry in both polarities, but its bonding can change. The effective screening length is ε₀ times the barrier's change over the displacement field's, and is negative where that bonding outweighs the imperfect screening.", "the_bottom_electrode": {"electron_barrier_with_the_polarisation_pointing_away_less_towards_it_eV": {"r²SCAN+rVV10": 0.58, "PBEsol": 0.55, "LDA": 0.54, "RPBE": 0.56, "TASK": 0.67, "the_methods_agree_in_sign": "yes", "PBEsol_on_a_finer_k-mesh": 0.55}, "r²SCAN+rVV10_effective_screening_length_A": 0.027}, "the_top_electrode": {"electron_barrier_with_the_polarisation_pointing_away_less_towards_it_eV": {"r²SCAN+rVV10": -1.14, "PBEsol": -1.01, "LDA": -0.99, "RPBE": -1.01, "TASK": -1.16, "the_methods_agree_in_sign": "yes", "PBEsol_on_a_finer_k-mesh": -0.96}, "r²SCAN+rVV10_effective_screening_length_A": -0.052}, "built-in_voltage_as_the_top's_electron_barrier_less_the_bottom's_interpolated_to_no_displacement_field_V": {"r²SCAN+rVV10": 0.31, "PBEsol": 0.31, "LDA": 0.3, "RPBE": 0.31, "TASK": 0.33, "the_methods_agree_in_sign": "yes"}, "mean_of_the_two_electron_barriers_upwards_less_downwards_eV": {"r²SCAN+rVV10": 0.86, "PBEsol": 0.78, "LDA": 0.77, "RPBE": 0.78, "TASK": 0.92, "the_methods_agree_in_sign": "yes"}, "energy_polarised_upwards_less_downwards_J_per_m2": {"r²SCAN+rVV10": -0.98, "PBEsol": -0.93, "LDA": -0.72, "RPBE": -1.43, "the_methods_agree_in_sign": "yes", "PBEsol_on_a_finer_k-mesh": -0.92}, "r²SCAN+rVV10_voltage_on_the_top_electrode_that_would_make_both_equally_stable_to_first_order_V": 0.51}, "what_the_change_does": {"about": "These are against the same capacitor with no change. The changed face was searched afresh, so they include any change in its reconstruction or registry, which can outweigh a small change's own effect.", "without_the_change": "It stays polar, with 93% of the bulk's polarisation across its middle.", "polarised_upwards": {"outcome": "It stays polar, with 109% of the bulk's polarisation across its middle.", "shift_of_the_top's_electron_barrier_eV": {"r²SCAN+rVV10": 1.38, "PBEsol": 1.28, "LDA": 1.26, "RPBE": 1.28, "TASK": 1.47, "the_methods_agree_in_sign": "yes"}}, "polarised_downwards": {"outcome": "It stays polar, with 100% of the bulk's polarisation across its middle.", "shift_of_the_top's_electron_barrier_eV": {"r²SCAN+rVV10": -0.25, "PBEsol": -0.21, "LDA": -0.21, "RPBE": -0.21, "TASK": -0.26, "the_methods_agree_in_sign": "yes"}}}, "polarised_upwards": {"outcome": "It stays polar, with 109% of the bulk's polarisation across its middle.", "between_the_outermost_cation_planes_A": 34.17, "barriers_at_the_bottom_and_top_eV": {"HSE06's edges on r²SCAN+rVV10's line-up": {"for_electrons": [1.63, 2.24], "for_holes": [1.34, 0.74]}, "r²SCAN+rVV10": {"for_electrons": [1.11, 1.72], "for_holes": [0.97, 0.36]}, "PBEsol": {"for_electrons": [0.88, 1.44], "for_holes": [0.85, 0.29]}, "LDA": {"for_electrons": [0.84, 1.37], "for_holes": [0.84, 0.31]}, "RPBE": {"for_electrons": [0.94, 1.48], "for_holes": [0.88, 0.34]}, "TASK": {"for_electrons": [1.36, 1.95], "for_holes": [1.23, 0.64]}, "PBEsol_on_a_finer_k-mesh": {"for_electrons": [0.89, 1.4], "for_holes": [0.84, 0.33]}}, "upward_field_in_the_film_MV_per_cm": {"r²SCAN+rVV10": 1.8, "PBEsol": 1.6, "LDA": 1.6, "RPBE": 1.6, "TASK": 1.7}, "r²SCAN+rVV10_in_the_middle": {"upward_polarisation_of_its_structure_at_no_field_uC_per_cm2": 99.9, "upward_displacement_field_uC_per_cm2": 101.0, "strain_across_the_film_percent": 1.4}, "r²SCAN+rVV10_cation_planes_from_the_bottom": {"height_A": [0.0, 2.27, 4.21, 6.51, 8.45, 10.74, 12.68, 14.97, 16.91, 19.21, 21.16, 23.46, 25.4, 27.7, 29.65, 31.94, 34.17], "cations'_offset_above_their_layer's_anions_A": [0.33, 0.52, 0.38, 0.54, 0.38, 0.54, 0.38, 0.54, 0.38, 0.54, 0.38, 0.54, 0.38, 0.54, 0.38, 0.53, 0.66], "that_offset_in_the_bulk_A": [0.34, 0.47, 0.34, 0.47, 0.34, 0.47, 0.34, 0.47, 0.34, 0.47, 0.34, 0.47, 0.34, 0.47, 0.34, 0.47, 0.34], "states_at_the_Fermi_level_per_eV_and_cation": [0.038, 0.0031, 0.0007, 6e-05, 1.8e-05, 3.7e-06, 9.4e-07, 3.7e-07, 1.9e-07, 8.2e-07, 3.5e-06, 1.3e-05, 9.1e-05, 0.00046, 0.0051, 0.015, 0.086], "cations'_mean_Bader_charge_e": [2.23, 1.43, 2.28, 1.42, 2.28, 1.42, 2.28, 1.42, 2.28, 1.42, 2.28, 1.42, 2.28, 1.42, 2.28, 1.44, 2.48]}, "r²SCAN+rVV10_interfaces": {"bottom": {"outermost_cations_to_the_electrode's_first_plane_A": 2.38, "that_plane's_buckling_A": 0.0, "outermost_non-metals'_heights_beyond_those_cations_A": {"O": [0.33, 0.33]}, "contacts_from_the_film_to_the_electrode": [{"pair": "O–Pt", "per_nm2": 13.3, "shortest_and_mean_A": [2.05, 2.05]}, {"pair": "Ti–Pt", "per_nm2": 26.6, "shortest_and_mean_A": [3.07, 3.07]}], "Bader_charge_of_the_electrode's_nearer_half_e_per_nm2": 1.83, "outermost_non-metals'_mean_Bader_charges_e": {"O": -1.08}, "search": "Of 4 structures relaxed on PET-MAD, no other was distinct and low enough to try in DFT."}, "top": {"outermost_cations_to_the_electrode's_first_plane_A": 2.33, "that_plane's_buckling_A": 0.0, "outermost_non-metals'_heights_beyond_those_cations_A": {"O": [-0.66, -0.66]}, "contacts_from_the_film_to_the_electrode": [{"pair": "Hf–Pt", "per_nm2": 26.6, "shortest_and_mean_A": [3.03, 3.03]}], "Bader_charge_of_the_electrode's_nearer_half_e_per_nm2": -3.78, "outermost_non-metals'_mean_Bader_charges_e": {"O": -1.28}, "search": "Of 4 structures relaxed on PET-MAD, no other was distinct and low enough to try in DFT."}}, "r²SCAN+rVV10_structure": {"formula": "Ti8O26Pb8Hf1Pt10", "cell_A": [[3.879, 0.0, 0.0], [0.0, 3.879, 0.0], [0.0, 0.0, 46.949]], "atoms_x_y_z_A": "Pt 1.94 1.94 -4.43; Pt 0.00 0.00 -4.42; Pt 1.94 0.00 -2.38; Pt 0.00 1.94 -2.38; O 1.94 0.00 -0.33; O 0.00 1.94 -0.33; Ti 1.94 1.94 0.00; O 1.94 1.94 1.75; Pb 0.00 0.00 2.27; O 1.94 0.00 3.84; O 0.00 1.94 3.84; Ti 1.94 1.94 4.21; O 1.94 1.94 5.97; Pb 0.00 0.00 6.51; O 1.94 0.00 8.07; O 0.00 1.94 8.07; Ti 1.94 1.94 8.45; O 1.94 1.94 10.20; Pb 0.00 0.00 10.74; O 1.94 0.00 12.31; O 0.00 1.94 12.31; Ti 1.94 1.94 12.68; O 1.94 1.94 14.43; Pb 0.00 0.00 14.97; O 1.94 0.00 16.54; O 0.00 1.94 16.54; Ti 1.94 1.94 16.91; O 1.94 1.94 18.67; Pb 0.00 0.00 19.21; O 1.94 0.00 20.78; O 0.00 1.94 20.78; Ti 1.94 1.94 21.16; O 1.94 1.94 22.91; Pb 0.00 0.00 23.46; O 1.94 0.00 25.03; O 0.00 1.94 25.03; Ti 1.94 1.94 25.40; O 1.94 1.94 27.16; Pb 0.00 0.00 27.70; O 1.94 0.00 29.27; O 0.00 1.94 29.27; Ti 1.94 1.94 29.65; O 1.94 1.94 31.40; Pb 0.00 0.00 31.94; O 1.94 0.00 33.51; O 0.00 1.94 33.51; Hf 1.94 1.94 34.17; Pt 1.94 0.00 36.50; Pt 0.00 1.94 36.50; Pt 0.00 0.00 38.51; Pt 1.94 1.94 38.52; Pt 1.94 0.00 40.52; Pt 0.00 1.94 40.52"}}, "polarised_downwards": {"outcome": "It stays polar, with 100% of the bulk's polarisation across its middle.", "between_the_outermost_cation_planes_A": 33.6, "barriers_at_the_bottom_and_top_eV": {"HSE06's edges on r²SCAN+rVV10's line-up": {"for_electrons": [1.05, 1.1], "for_holes": [1.88, 1.84]}, "r²SCAN+rVV10": {"for_electrons": [0.53, 0.57], "for_holes": [1.51, 1.47]}, "PBEsol": {"for_electrons": [0.34, 0.43], "for_holes": [1.36, 1.27]}, "LDA": {"for_electrons": [0.29, 0.38], "for_holes": [1.35, 1.26]}, "RPBE": {"for_electrons": [0.38, 0.47], "for_holes": [1.4, 1.31]}, "TASK": {"for_electrons": [0.69, 0.78], "for_holes": [1.86, 1.77]}, "PBEsol_on_a_finer_k-mesh": {"for_electrons": [0.34, 0.44], "for_holes": [1.36, 1.26]}}, "upward_field_in_the_film_MV_per_cm": {"r²SCAN+rVV10": 0.1, "PBEsol": 0.3, "LDA": 0.3, "RPBE": 0.3, "TASK": 0.3}, "r²SCAN+rVV10_in_the_middle": {"upward_polarisation_of_its_structure_at_no_field_uC_per_cm2": -91.9, "upward_displacement_field_uC_per_cm2": -91.8, "strain_across_the_film_percent": 0.1}, "r²SCAN+rVV10_cation_planes_from_the_bottom": {"height_A": [0.0, 1.97, 4.17, 6.12, 8.36, 10.3, 12.53, 14.48, 16.72, 18.66, 20.9, 22.84, 25.08, 27.02, 29.27, 31.16, 33.6], "cations'_offset_above_their_layer's_anions_A": [-0.43, -0.44, -0.35, -0.47, -0.34, -0.47, -0.34, -0.48, -0.34, -0.48, -0.34, -0.47, -0.34, -0.48, -0.33, -0.48, -0.53], "that_offset_in_the_bulk_A": [-0.34, -0.47, -0.34, -0.47, -0.34, -0.47, -0.34, -0.47, -0.34, -0.47, -0.34, -0.47, -0.34, -0.47, -0.34, -0.47, -0.34], "states_at_the_Fermi_level_per_eV_and_cation": [0.29, 0.042, 0.022, 0.0007, 0.00073, 1.2e-05, 3.6e-05, 6.5e-07, 2e-06, 1.2e-07, 1.3e-06, 2.4e-06, 2e-05, 7.3e-05, 0.0014, 0.0039, 0.029], "cations'_mean_Bader_charge_e": [2.12, 1.43, 2.28, 1.43, 2.29, 1.43, 2.29, 1.43, 2.29, 1.43, 2.29, 1.43, 2.29, 1.43, 2.29, 1.37, 2.54]}, "r²SCAN+rVV10_interfaces": {"bottom": {"outermost_cations_to_the_electrode's_first_plane_A": 2.06, "that_plane's_buckling_A": 0.0, "outermost_non-metals'_heights_beyond_those_cations_A": {"O": [-0.43, -0.43]}, "contacts_from_the_film_to_the_electrode": [{"pair": "Ti–Pt", "per_nm2": 26.6, "shortest_and_mean_A": [2.83, 2.83]}], "Bader_charge_of_the_electrode's_nearer_half_e_per_nm2": -2.15, "outermost_non-metals'_mean_Bader_charges_e": {"O": -1.19}, "search": "Of 4 structures relaxed on PET-MAD, no other was distinct and low enough to try in DFT."}, "top": {"outermost_cations_to_the_electrode's_first_plane_A": 2.62, "that_plane's_buckling_A": 0.0, "outermost_non-metals'_heights_beyond_those_cations_A": {"O": [0.53, 0.53]}, "contacts_from_the_film_to_the_electrode": [{"pair": "O–Pt", "per_nm2": 13.3, "shortest_and_mean_A": [2.09, 2.09]}, {"pair": "Hf–Pt", "per_nm2": 26.6, "shortest_and_mean_A": [3.26, 3.26]}], "Bader_charge_of_the_electrode's_nearer_half_e_per_nm2": 1.97, "outermost_non-metals'_mean_Bader_charges_e": {"O": -1.17}, "search": "Of 4 structures relaxed on PET-MAD, no other was distinct and low enough to try in DFT."}}, "r²SCAN+rVV10_structure": {"formula": "Hf1O26Pb8Ti8Pt10", "cell_A": [[3.879, 0.0, 0.0], [0.0, 3.879, 0.0], [0.0, 0.0, 46.38]], "atoms_x_y_z_A": "Pt 1.94 0.00 -6.11; Pt 0.00 1.94 -6.11; Pt 0.00 0.00 -4.10; Pt 1.94 1.94 -4.09; Pt 1.94 0.00 -2.06; Pt 0.00 1.94 -2.06; Ti 1.94 1.94 0.00; O 1.94 0.00 0.43; O 0.00 1.94 0.43; Pb 0.00 0.00 1.97; O 1.94 1.94 2.40; Ti 1.94 1.94 4.17; O 1.94 0.00 4.52; O 0.00 1.94 4.52; Pb 0.00 0.00 6.12; O 1.94 1.94 6.59; Ti 1.94 1.94 8.36; O 1.94 0.00 8.70; O 0.00 1.94 8.70; Pb 0.00 0.00 10.30; O 1.94 1.94 10.77; Ti 1.94 1.94 12.53; O 1.94 0.00 12.88; O 0.00 1.94 12.88; Pb 0.00 0.00 14.48; O 1.94 1.94 14.95; Ti 1.94 1.94 16.72; O 1.94 0.00 17.06; O 0.00 1.94 17.06; Pb 0.00 0.00 18.66; O 1.94 1.94 19.13; Ti 1.94 1.94 20.90; O 1.94 0.00 21.24; O 0.00 1.94 21.24; Pb 0.00 0.00 22.84; O 1.94 1.94 23.31; Ti 1.94 1.94 25.08; O 1.94 0.00 25.42; O 0.00 1.94 25.42; Pb 0.00 0.00 27.02; O 1.94 1.94 27.50; Ti 1.94 1.94 29.27; O 1.94 0.00 29.60; O 0.00 1.94 29.60; Pb 0.00 0.00 31.16; O 1.94 1.94 31.65; Hf 1.94 1.94 33.60; O 1.94 0.00 34.13; O 0.00 1.94 34.13; Pt 1.94 0.00 36.22; Pt 0.00 1.94 36.22; Pt 1.94 1.94 38.26; Pt 0.00 0.00 38.27"}}, "notes_on_the_results": {"doubts": ["With the film polarised upwards, in PBEsol a band edge at a face is within 0.3 eV of the Fermi level or past it, which may pin that method there.", "With the film polarised downwards, in LDA a band edge at a face is within 0.3 eV of the Fermi level or past it, which may pin that method there.", "In the capacitor that it's compared with, in PBEsol, LDA and RPBE a band edge at a face is within 0.3 eV of the Fermi level or past it, which may pin those methods there."]}, "run_times": ["r²SCAN+rVV10 relaxation of the film's bulk crystal in VASP (5 atoms): 538 s on 32 vCPUs (AMD EPYC).", "r²SCAN+rVV10, PBEsol, LDA, RPBE, TASK band edges of the film's bulk crystal in VASP (5 atoms): 48 s on 32 vCPUs (AMD EPYC).", "r²SCAN+rVV10, HSE06 band edges of the film's bulk crystal in VASP (5 atoms): 689 s on 32 vCPUs (AMD EPYC).", "r²SCAN+rVV10 Berry phases and PBEsol optical permittivity of the film's bulk crystal in VASP (5 atoms): 880 s on 32 vCPUs (AMD EPYC).", "r²SCAN+rVV10 relaxation of an electrode's bulk crystal in VASP (4 atoms): 309 s on 16 vCPUs (AMD EPYC).", "search for an interface's structure with the learned potential PET-MAD, 4 runs (28 atoms): 29 to 39 s each on 8 vCPUs (AMD EPYC, Intel Xeon).", "first relaxation of a capacitor with the learned potential PET-MAD, 3 runs (53 atoms): 16 to 21 s each on 8 vCPUs (AMD EPYC, Intel Xeon).", "r²SCAN+rVV10 relaxation of a capacitor in VASP, with steps from PET-MAD, 3 runs (53 atoms): 1,238 to 2,144 s each on 32 vCPUs (AMD EPYC).", "r²SCAN+rVV10 single point of a capacitor in VASP, with Bader charges by critic2, 3 runs (53 atoms): 343 to 434 s each on 32 vCPUs (AMD EPYC, Intel Xeon).", "PBEsol, LDA, RPBE single points of a capacitor in VASP, 3 runs (53 atoms): 337 to 365 s each on 32 vCPUs (AMD EPYC, Intel Xeon).", "PBEsol single point of a capacitor in VASP, 3 runs (53 atoms): 438 to 478 s each on 32 vCPUs (AMD EPYC).", "r²SCAN+rVV10 single point of a capacitor with spin in VASP, 3 runs (53 atoms): 922 to 1,348 s each on 32 vCPUs (AMD EPYC, Intel Xeon).", "TASK single point of a capacitor in VASP, 3 runs (53 atoms): 406 to 452 s each on 32 vCPUs (AMD EPYC).", "r²SCAN+rVV10 band edges and Berry phase of a crystal that repeats the film's middle in VASP, 3 runs (5 atoms): 101 to 373 s each on 32 vCPUs (AMD EPYC)."]}